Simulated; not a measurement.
{"formula": "K4SnTe2Se2", "space_group": "Pnma", "property": "phonon spectrum", "method": {"name": "harmonic phonons by finite displacements in r²SCAN+rVV10", "program": "The DFT code for the forces and phonopy 4.13 for the interpolation, with our own scripts for the force constants and sums", "known_error": "In our tests of r²SCAN on insulators without moments, the highest optical frequency at Γ, without any longitudinal shift, was typically 1.3% from the measured one (91 crystals) and the entropy at 298 K 1.2% (62), with nine in ten within about 6 and 4%, but one soft polar mode was 30% too low."}, "notes": ["The force constants are from frozen waves at 8 distinct wavevectors, on a superlattice that is at least 16 Å across.", "The LO–TO splitting is from Born charges and ε∞ found by perturbation theory with r²SCAN.", "The optical frequencies at Γ are without the shift of the longitudinal modes.", "The sums over the modes are given whether or not the crystal survives to each temperature, and leave out anharmonicity and thermal expansion.", "An instability between the calculated wavevectors could be missed, as could a weak one to a uniform strain.", "The Debye temperature is that of a Debye spectrum with the same mean frequency, and can lie far from the usual one, which rests on the sound waves.", "The dispersion's lines are in the reciprocal axes of the conventional cell, and run from Γ up to the wave that doubles the primitive cell. A point with * is interpolated, which is least sure for the lowest branches, and can make a real mode imaginary. At ζ = 0 the longitudinal modes have their shift for that direction. Only the lowest and the highest modes are listed, and … stands for the rest.", "Wavevectors q are in the reciprocal axes of the conventional cell.", "The values leave out spin–orbit coupling.", "The remaining notes are on the crystal's structure and ground state.", "The gap in r²SCAN+rVV10 is typically 20 to 30% too narrow, by our tests.", "With spin–orbit coupling a gap in r²SCAN+rVV10 is usually too narrow, so it needn't be nearer the real one than the gap without."], "caution": "The crystal's structure or ground state is in some doubt; see the notes after the results.", "structure": {"cell": {"a": 14.754, "b": 10.618, "c": 8.433}, "sites": [["K", "4a", 0, 0, 0], ["K", "4c", 0.0671, 0.25, 0.4777], ["K", "8d", 0.2283, 0.5349, 0.6446], ["Sn", "4c", 0.3389, 0.25, 0.7643], ["Te", "4c", 0.1618, 0.25, 0.877], ["Te", "4c", 0.3325, 0.25, 0.4356], ["Se", "8d", 0.0822, 0.5536, 0.3564]], "relaxed_in": "r²SCAN+rVV10", "starting_structure": "a calculated one from the Materials Project"}, "values": {"has_imaginary_modes": false, "highest_frequency_cm-1": 258, "optical_frequencies_at_gamma_cm-1": [26, 31, 32, 32, 34, 39, 40, 44, 45, 46, 46, 46, 50, 50, 50, 51, 52, 53, 57, 59, 60, 61, 62, 63, 64, 67, 68, 68, 71, 75, 75, 75, 77, 78, 78, 78, 79, 81, 81, 83, 85, 85, 87, 88, 88, 88, 89, 90, 91, 92, 94, 94, 94, 94, 99, 100, 100, 101, 102, 106, 107, 109, 109, 110, 111, 113, 113, 114, 115, 115, 117, 118, 120, 120, 120, 124, 125, 128, 131, 134, 134, 135, 142, 144, 146, 146, 146, 148, 150, 158, 158, 159, 159, 177, 181, 182, 184, 227, 227, 231, 234, 246, 246, 253, 255], "highest_longitudinal_frequency_at_gamma_cm-1": 258, "frequencies_at_zone_boundary_cm-1": {"q = (1/2, 0, 0)": [18, 18, 20, 20, 23, 23, 36, 36, 39, 39, 44, 44, 45, 45, 48, 48, 49, 49, 55, 55, 56, 56, 58, 58, 61, 61, 63, 63, 69, 69, 70, 70, 71, 71, 78, 78, 78, 78, 82, 82, 82, 82, 85, 85, 88, 88, 88, 88, 90, 90, 90, 90, 91, 91, 92, 92, 96, 96, 101, 101, 102, 102, 106, 106, 109, 109, 110, 110, 114, 114, 114, 114, 117, 117, 119, 119, 123, 123, 126, 126, 130, 130, 131, 131, 142, 142, 145, 145, 146, 146, 152, 152, 158, 158, 160, 160, 179, 179, 185, 185, 227, 227, 235, 235, 246, 246, 254, 254], "q = (1/2, 0, 1/2)": [20, 20, 31, 31, 33, 33, 34, 34, 34, 34, 36, 36, 46, 46, 48, 48, 52, 52, 54, 54, 54, 54, 56, 56, 59, 59, 60, 60, 67, 67, 72, 72, 75, 75, 76, 76, 78, 78, 80, 80, 83, 83, 84, 84, 87, 87, 89, 89, 89, 89, 90, 90, 93, 93, 94, 94, 97, 97, 98, 98, 101, 101, 104, 104, 109, 109, 112, 112, 113, 113, 115, 115, 117, 117, 120, 120, 121, 121, 122, 122, 132, 132, 138, 138, 140, 140, 144, 144, 145, 145, 149, 149, 159, 159, 162, 162, 186, 186, 188, 188, 227, 227, 234, 234, 246, 246, 254, 254], "q = (0, 1/2, 1/2)": [22, 22, 29, 29, 34, 34, 34, 34, 36, 36, 40, 40, 45, 45, 48, 48, 48, 48, 52, 52, 52, 52, 59, 59, 62, 62, 63, 63, 68, 68, 69, 69, 77, 77, 77, 77, 78, 78, 80, 80, 82, 82, 84, 84, 86, 86, 88, 88, 88, 88, 91, 91, 92, 92, 94, 94, 96, 96, 98, 98, 103, 103, 104, 104, 108, 108, 111, 111, 112, 112, 114, 114, 117, 117, 118, 118, 122, 122, 124, 124, 131, 131, 136, 136, 139, 139, 143, 143, 147, 147, 148, 148, 161, 161, 162, 162, 184, 184, 187, 187, 228, 228, 229, 229, 252, 252, 253, 253], "q = (1/2, 1/2, 0)": [24, 24, 24, 24, 30, 30, 30, 30, 41, 41, 41, 41, 47, 47, 47, 47, 54, 54, 54, 54, 57, 57, 57, 57, 61, 61, 61, 61, 68, 68, 68, 68, 73, 73, 73, 73, 80, 80, 80, 80, 83, 83, 83, 83, 88, 88, 88, 88, 90, 90, 90, 90, 93, 93, 93, 93, 97, 97, 97, 97, 106, 106, 106, 106, 108, 108, 108, 108, 113, 113, 113, 113, 119, 119, 119, 119, 125, 125, 125, 125, 130, 130, 130, 130, 144, 144, 144, 144, 148, 148, 148, 148, 160, 160, 160, 160, 181, 181, 181, 181, 228, 228, 228, 228, 254, 254, 254, 254], "q = (0, 1/2, 0)": [25, 25, 28, 28, 28, 28, 30, 30, 41, 41, 42, 42, 43, 43, 47, 47, 54, 54, 54, 54, 55, 55, 59, 59, 61, 61, 61, 61, 68, 68, 71, 71, 73, 73, 75, 75, 78, 78, 78, 78, 83, 83, 85, 85, 86, 86, 88, 88, 89, 89, 93, 93, 93, 93, 93, 93, 96, 96, 97, 97, 106, 106, 108, 108, 109, 109, 111, 111, 111, 111, 112, 112, 117, 117, 119, 119, 122, 122, 126, 126, 128, 128, 134, 134, 143, 143, 144, 144, 148, 148, 149, 149, 159, 159, 160, 160, 179, 179, 182, 182, 228, 228, 228, 228, 252, 252, 256, 256], "q = (1/2, 1/2, 1/2)": [25, 25, 25, 25, 35, 35, 35, 35, 38, 38, 38, 38, 46, 46, 46, 46, 50, 50, 50, 50, 57, 57, 57, 57, 62, 62, 62, 62, 70, 70, 70, 70, 77, 77, 77, 77, 79, 79, 79, 79, 82, 82, 82, 82, 88, 88, 88, 88, 90, 90, 90, 90, 93, 93, 93, 93, 98, 98, 98, 98, 101, 101, 101, 101, 110, 110, 110, 110, 112, 112, 112, 112, 118, 118, 118, 118, 123, 123, 123, 123, 133, 133, 133, 133, 142, 142, 142, 142, 147, 147, 147, 147, 162, 162, 162, 162, 185, 185, 185, 185, 228, 228, 228, 228, 252, 252, 252, 252], "q = (0, 0, 1/2)": [26, 26, 27, 27, 32, 32, 33, 33, 36, 36, 38, 38, 45, 45, 46, 46, 52, 52, 54, 54, 55, 55, 56, 56, 57, 57, 61, 61, 69, 69, 71, 71, 74, 74, 74, 74, 80, 80, 81, 81, 82, 82, 83, 83, 85, 85, 89, 89, 90, 90, 92, 92, 92, 92, 94, 94, 95, 95, 99, 99, 100, 100, 106, 106, 109, 109, 113, 113, 113, 113, 116, 116, 116, 116, 119, 119, 120, 120, 124, 124, 133, 133, 137, 137, 138, 138, 145, 145, 145, 145, 150, 150, 158, 158, 161, 161, 184, 184, 190, 190, 227, 227, 233, 233, 246, 246, 254, 254]}, "dispersion_cm-1": {"(ζ, 0, 0)": {"ζ = 0": [0, 0, 0, 26, 31, 32, 34, 34, 39, 40, 44, 45, 46, 46, 46, 50, 50, "…", 236, 246, 246, 253, 255], "ζ = 1/4*": [9, 10, 12, 24, 27, 30, 35, 35, 38, 42, 42, 45, 46, 47, 47, "…", 235, 246, 246, 254, 255], "ζ = 1/2": [18, 18, 20, 20, 23, 23, 36, 36, 39, 39, 44, 44, 45, 45, 48, 48, 49, 49, 55, 55, 56, 56, 58, 58, 61, 61, 63, 63, 69, 69, "…", 185, 185, 227, 227, 235, 235, 246, 246, 254, 254]}, "(0, ζ, 0)": {"ζ = 0": [0, 0, 0, 26, 31, 32, 32, 34, 39, 40, 44, 45, 46, 46, 46, 50, 50, "…", 234, 246, 253, 255, 258], "ζ = 1/4*": [14, 14, 23, 28, 28, 29, 31, 35, 39, 39, 39, 44, 45, 45, 47, "…", 232, 249, 254, 254, 258], "ζ = 1/2": [25, 25, 27, 27, 28, 28, 30, 30, 41, 41, 42, 42, 43, 43, 47, 47, 54, 54, 54, 54, 55, 55, 59, 59, 61, 61, 61, 61, 68, 68, "…", 182, 182, 228, 228, 229, 229, 252, 252, 256, 256]}, "(0, 0, ζ)": {"ζ = 0": [0, 0, 0, 26, 31, 32, 32, 34, 39, 40, 44, 45, 46, 46, 46, 50, 50, "…", 234, 246, 246, 253, 255], "ζ = 1/4*": [15, 18, 21, 28, 29, 32, 32, 35, 38, 39, 39, 42, 45, 47, 47, "…", 234, 246, 246, 254, 255], "ζ = 1/2": [26, 26, 27, 27, 32, 32, 33, 33, 37, 37, 38, 38, 45, 45, 45, 45, 52, 52, 54, 54, 55, 55, 56, 56, 57, 57, 61, 61, 69, 69, "…", 190, 190, 227, 227, 233, 233, 246, 246, 254, 254]}}, "density_of_states": {"bin_width_cm-1": 20, "percent_of_modes": [1, 9, 14, 13, 20, 15, 8, 8, 3, 3, 0, 4, 4]}, "mean_frequency_cm-1": 104, "mean_frequency_by_element_cm-1": {"K": 101, "Sn": 143, "Te": 78, "Se": 116}, "debye_temperature_of_the_mean_frequency_K": 199, "widest_gap_cm-1": 35, "branch_groups": [{"branches": 96, "range_cm-1": [0, 162], "kinetic_energy_percent": {"K": 50, "Te": 23, "Se": 20}}, {"branches": 4, "range_cm-1": [177, 191], "kinetic_energy_percent": {"Sn": 57, "Te": 37}}, {"branches": 4, "range_cm-1": [226, 236], "kinetic_energy_percent": {"Se": 59, "Sn": 38}}, {"branches": 4, "range_cm-1": [246, 258], "kinetic_energy_percent": {"Se": 50, "Sn": 49}}], "zero_point_energy_meV_per_atom": 19.3, "vibrational_free_energy_meV_per_atom": {"50 K": 18, "100 K": 9, "200 K": -21, "298 K": -64, "600 K": -238, "1000 K": -530}, "vibrational_entropy_J_per_K_mol_atoms": {"50 K": 9.3, "100 K": 21.2, "200 K": 36.7, "298 K": 46.2, "600 K": 63.4, "1000 K": 76.1}, "isochoric_heat_capacity_J_per_K_mol_atoms": {"50 K": 13.5, "100 K": 20.4, "200 K": 23.6, "298 K": 24.3, "600 K": 24.8, "1000 K": 24.9}, "isochoric_specific_heat_at_298_K_J_per_g_K": 0.318, "mean_on_site_force_constant_N_per_m": {"K": 26, "Sn": 189, "Te": 62, "Se": 84}, "rms_displacement_along_one_axis_at_298_K_Å": {"K": 0.183, "Sn": 0.136, "Te": 0.166, "Se": 0.152}, "rms_displacement_along_one_axis_at_0_K_Å": {"K": 0.071, "Sn": 0.042, "Te": 0.049, "Se": 0.052}, "rms_displacement_by_axis_at_298_K_Å": {"K": {"a": 0.195, "b": 0.172, "c": 0.18}, "Sn": {"a": 0.147, "b": 0.12, "c": 0.139}, "Te": {"a": 0.182, "b": 0.152, "c": 0.164}, "Se": {"a": 0.161, "b": 0.134, "c": 0.158}}}, "ground_state": {"method": "r²SCAN+rVV10", "program": "dft", "energy_above_hull_meV_per_atom": 0, "magnetic_order": "none"}, "notes_on_the_results": {"notes": ["The zone's boundary is listed only where a wave doubles the cell. The softest mode there has 46% of its kinetic energy on Te, 20% on K, 18% on Se and 17% on Sn, and moves the atoms mostly along c. Te moves furthest.", "The remaining notes are on the crystal's structure and ground state.", "The ground state's band edges weren't searched for again with spin–orbit coupling, so its gap with that may be too wide."]}, "run_times": {"this_property": ["r²SCAN+rVV10 single point, 140 runs: from 48 s (36 atoms, 32 k-points) to 7.7 min (72 atoms, 16 k-points) on 16 vCPUs, summing to 6.9 h.", "r²SCAN DFPT permittivity and Born charges with their ground state (36 atoms, 18 k-points, further k-points of its own for the field's response): 3.3 min on 16 vCPUs (Intel Xeon).", "phonopy, phonon spectrum and thermal properties from given force constants (36 atoms): 4 s on 4 vCPUs (AMD EPYC).", "phonopy, phonon density of states from given force constants (36 atoms): 2 s on 4 vCPUs (AMD EPYC).", "phonopy, phonon dispersion from given force constants (36 atoms): 1 s on 4 vCPUs (AMD EPYC).", "Together these used 112 vCPU-hours."]}}